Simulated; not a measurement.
{"formula": "Si3N4", "space_group": "P6_3/m", "property": "point defect", "of": {"defect": "Pt on Si's site"}, "method": {"name": "DD-RSH-CAM supercell at one k-point, with the atoms relaxed from where r²SCAN left them after a search in PBEsol, and corrected for its size, with r²SCAN's changes of energy in a larger supercell of 168 atoms", "program": "VASP 6.6.1, with our DFT code for the band gap and the permittivities, and pydefect 0.10.1 for the correction", "known_error": "Only four levels of V to Ni in semiconductors were checked, which were 0.5 eV from measured ones on average and up to 1.2; those tests had no larger supercell, no relaxation in the hybrid and no 4d or 5d guest. This method failed a later check on impurities of many sorts, though it would have passed without the cases in Ge. It missed 6 of 24 measured levels, and we allowed at most a fifth. With each missed one put at a band edge, it was off by 19% of the gap on average, and a guess of mid-gap by 28%. That leaves out 82 more, which it hadn't settled or hadn't been run for. Of the 17 in hosts other than Ge it missed 3, and was off by 14%, against that guess's 25%."}, "notes": ["Each charge's spin was chosen at a k-point that splits degenerate levels, and in PBEsol unless another came close there, so a higher one may be the true one. An electron that might trap itself beside it wasn't sought. Only the nearest neighbours are listed, so longer bonds may be left out.", "Spin–orbit coupling is left out, though it is strong in the 5d shell of Pt, so any level or spin that involves that shell is less sure.", "The remaining notes are on the crystal's structure and ground state.", "The gap in r²SCAN is typically 20 to 30% too narrow, by our tests."], "caution": "Some of these results are doubtful; see the notes after them.", "values": {"host_band_gap_eV": 6.92, "stable_charges": [2, 1, 0, -1, -2, -3, -4], "transition_levels": [{"charges": "+2/+1", "above_valence_band_eV": 0.27, "below_conduction_band_eV": 6.65}, {"charges": "+1/0", "above_valence_band_eV": 1.38, "below_conduction_band_eV": 5.54}, {"charges": "0/-1", "above_valence_band_eV": 2.5, "below_conduction_band_eV": 4.41}, {"charges": "-1/-2", "above_valence_band_eV": 3.86, "below_conduction_band_eV": 3.05}, {"charges": "-2/-3", "above_valence_band_eV": 4.33, "below_conduction_band_eV": 2.59}, {"charges": "-3/-4", "above_valence_band_eV": 5.24, "below_conduction_band_eV": 1.68}], "capture_of_a_carrier": {"charge_before": -2, "captures": "hole", "zero_phonon_line_eV": 3.86, "relaxation_energy_eV": 0.86, "mean_phonon_energy_meV": 78, "huang_rhys_factor": 11.0, "classical_barrier_to_nonradiative_capture_eV": 2.64, "emission_peak_if_radiative_eV": 3.01, "emission_width_at_300_K_eV": 0.64}}, "structure": {"cell": {"a": 7.606, "c": 2.906}, "sites": [["Si", "6h", 0.1755, 0.4061, 0.25], ["N", "2c", "1/3", "2/3", 0.25], ["N", "6h", 0.3303, 0.2991, 0.25]], "relaxed_in": "r²SCAN", "starting_structure": "a measured one from the Crystallography Open Database"}, "ground_state": {"method": "r²SCAN", "program": "our DFT code", "energy_above_hull_meV_per_atom": 0, "magnetic_order": "none"}, "notes_on_the_results": {"notes": ["Charges from +2 to −4 were calculated, in a supercell of 84 atoms whose images lie 9.6 Å apart. There, at one mean-value k-point, away from Γ, VASP relaxed 34 defect structures with PBEsol, and then, with r²SCAN, the best at each charge that the defect held. A relaxation stops, often at its first step in the second functional, once it is predicted to gain under 4 meV more in the first or 8 meV in the second, and that gain is counted. One that runs out of steps may have up to 50 meV left. The size correction (after Kumagai and Oba) uses a static permittivity of 7.7.", "VASP then relaxed the perfect cell and seven of the defect's structures in DD-RSH-CAM, on the same lattice. The perfect cell's atoms moved by up to 0.01 Å, which gained 0.00 eV, and the defect's structures were given the same moves beforehand. The valence-band top is the perfect cell's highest level, moved by r²SCAN's step from its k-point to the true top. The gap of 6.92 eV is DD-RSH-CAM's by our DFT code on r²SCAN's structure, plus the 0.01 eV by which relaxing widened it at the cell's k-point. DD-RSH-CAM's share of exact exchange falls from 100% at short range to 25% at long range, which is the inverse of the crystal's electronic permittivity, and is half way between at 0.3 Å.", "With r²SCAN, VASP also relaxed the states that are stable or nearly so in a larger supercell, of 168 atoms whose images lie 13.2 Å apart, and corrected them likewise. That changed their energies by −0.02 eV at +2, +0.01 eV at +1, +0.02 eV at 0, +0.01 eV at −1, +0.02 eV at −2, +0.03 eV at −3 and +0.07 eV at −4. DD-RSH-CAM wasn't run in that cell, and its energies at those charges are given the same changes.", "As the Fermi level rises through the gap, the defect's charge goes from +2 to +1, then 0, then −1, then −2, then −3, then −4. (+2/+1) lies 0.27 eV above the valence-band top and 6.65 eV below the conduction-band bottom. (+1/0) lies 1.38 eV above the valence-band top and 5.54 eV below the conduction-band bottom. (0/−1) lies 2.50 eV above the valence-band top and 4.41 eV below the conduction-band bottom. (−1/−2) lies 3.86 eV above the valence-band top and 3.05 eV below the conduction-band bottom. (−2/−3) lies 4.33 eV above the valence-band top and 2.59 eV below the conduction-band bottom. (−3/−4) lies 5.24 eV above the valence-band top and 1.68 eV below the conduction-band bottom.", "Counting from the valence-band top, the study from r²SCAN's energies, in HSE06's gap of 5.8 eV, has (+2/+1) at 0.20 eV; (+1/0) at 1.15 eV; (0/−1) at 2.28 eV; (−1/−2) at 3.40 eV; (−2/−3) at 3.61 eV; (−3/−4) at 4.37 eV. That puts (+2/+1) 5.57 eV, (+1/0) 4.62 eV, (0/−1) 3.49 eV, (−1/−2) 2.37 eV, (−2/−3) 2.16 eV and (−3/−4) 1.40 eV below HSE06's conduction-band bottom.", "At a charge of 0, it has 4 N at 1.87 to 2.05 Å, where Si had 4 N at 1.73 Å, and lies 0.4 Å off the site. At a charge of −1, with one unpaired electron and 65% of the atoms' spin on one Pt, it has 4 N at 1.96 to 2.12 Å, where Si had 4 N at 1.73 Å, and lies 0.4 Å off the site. At a charge of +1, with one unpaired electron and 49% of the atoms' spin on one Pt, it has 4 N at 1.85 to 2.00 Å, where Si had 4 N at 1.73 Å, and lies 0.3 Å off the site. At a charge of −2, it has 4 N at 1.97 to 2.31 Å, where Si had 4 N at 1.73 Å, and lies 0.4 Å off the site. At a charge of +2, it has 4 N at 1.81 to 1.95 Å, where Si had 4 N at 1.73 Å, and lies 0.3 Å off the site.", "The defect's own relaxation in DD-RSH-CAM gained 0.09 eV at +2, 0.05 eV at +1, 0.05 eV at 0, 0.05 eV at −1, 0.10 eV at −2, 0.08 eV at −3 and 0.07 eV at −4.", "At a charge of −2 the defect can capture a hole from the valence-band top, which frees 3.86 eV. The atoms then move, by 3.1 amu^½ Å in mass-weighted distance, and give 0.86 eV to phonons, so the emission peaks at 3.01 eV. Of that relaxation, 0.23 eV is the correction for the cell's size, mostly for the ions' polarisation beyond it. The motion and its forces are only those within the cell. By the forces that set off that motion, the phonons' mean energy is 78 meV, and so the Huang–Rhys factor is 11. That makes the band 0.61 eV wide at half its height in the cold, and 0.64 eV at 300 K. The two states' parabolas cross 2.6 eV up, which is the classical barrier to capture without light. Any error in DD-RSH-CAM's gap passes into these energies. Stiff modes rule the phonons' mean energy, so the Huang–Rhys factor is a lower bound. This isn't the light of a transition within Pt's own d or f shells, which wasn't calculated. This hybrid's light wasn't checked against measurement.", "Where Pt has a partly filled d or f shell, its levels are less sure, since its starting structures and spins come from semilocal functionals, and a hybrid too can misplace such a shell. That near the valence-band top, and at so high a charge, (+2/+1) may not lie in the gap at all, given the error of the correction for the cell's size.", "In the study in r²SCAN, the last hole at a charge of +2 is bound hardly more deeply, if at all, than one that traps itself in the perfect crystal, which gains 0.16 eV with its self-interaction avoided. So it may belong or pass to the host, and that charge may not be stable.", "The functionals r²SCAN, HSE06 and DD-RSH-CAM agree that this defect can turn positive (a donor level) or negative (an acceptor level), but not on its charges: in r²SCAN and DD-RSH-CAM it is stable at a charge of +2, +1, 0, −1, −2, −3 and −4; in HSE06 at +1, 0, −1, −2, −3 and −4. A level counts here however deep it is, and needn't dope the crystal. Of the levels that can be compared, (+1/0) differs most: r²SCAN, HSE06 and DD-RSH-CAM put it 20%, 15% and 20% of the way up their gaps, and differ by 5% of the gap. These results aren't independent: each hybrid starts from r²SCAN's structures and spins and tries no other charge, and r²SCAN takes HSE06's band edges.", "Across a series of dopants on Si's site in this crystal, r²SCAN, HSE06 and DD-RSH-CAM mostly agree on the trend of the levels that all three give as values. Among 17 dopants, 121 pairs of those levels have the same charges and lie at least 5% of the gap apart in some functional, and all three put 120 of these pairs in the same order. That leaves out any level that one of them doesn't settle, on which they may agree less. On whether a dopant can turn positive, negative, both or neither anywhere in the gap, they agree for 11 of the 12 whose stable charges all three give."]}, "run_times": {"this_property": ["Our DFT code, r²SCAN DFPT permittivity and Born charges with their ground state (14 atoms, 72 k-points, further k-points of its own for the field's response): 6 s on 16 vCPUs (Intel Xeon).", "Our DFT code, RPA@r²SCAN dielectric matrix at one q-point with its ground state (14 atoms, 3 k-points, 1,307 empty bands, 150 eV screening cutoff): 10 s on 16 vCPUs (AMD EPYC).", "Our DFT code, DD-RSH-CAM single point (14 atoms, 63 k-points): 14 s on 16 vCPUs (AMD EPYC).", "Our DFT code, DD-RSH-CAM's screened stand-in single point with band energies (14 atoms, 63 k-points, bands at 6 k-points): 41 s on 16 vCPUs (AMD EPYC).", "Our DFT code, r²SCAN single point (14 atoms, 72 k-points): 5 s on 4 vCPUs (AMD EPYC).", "Our DFT code, HSE06 single point with band energies (14 atoms, 63 k-points, bands at 6 k-points): 34 s on 16 vCPUs (AMD EPYC).", "Our DFT code, r²SCAN single point with band energies (14 atoms, 160 k-points, bands at 4 k-points): 6 s on 4 vCPUs (AMD EPYC).", "Our DFT code, r²SCAN DFPT Γ-point phonons, permittivity and Born charges with their ground state (14 atoms, 72 k-points, further k-points of its own for the field's response): 18 s on 16 vCPUs (AMD EPYC).", "pydefect, finite-size charge corrections, 50 runs: 2 to 3 s each on 4 vCPUs, summing to 2.1 min.", "Its runs, timed or not, include those on the perfect crystal, and the semilocal search for the defect's structures."]}}